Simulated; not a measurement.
{"formula": "Zr2Cr2Ge2C", "space_group": "C2/m", "property": "magnetocrystalline anisotropy and orbital moments", "method": {"name": "r²SCAN with spin–orbit coupling, in the projected form, by second variation, summed by tetrahedra", "program": "dft", "known_error": "On 20 ferromagnetic metals in our tests, given their measured structures and orders, it had the measured easy direction for 16 and the anisotropy constant within a factor of two for 10, but another order can reverse its sign. r²SCAN has no unique form for spins that can tilt. On 60 random magnets with small cells, in the DFT code but with smearing, older PAW data and coarser k-meshes, the spin–orbit part in its multicollinear form, which we trust less, differed from the projected form's by a median of 21%, and had the other sign for 6. In the projected form, second variation came within 10% of self-consistent runs for 56 of the 58 of those that had both."}, "notes": ["In the calculated order, spins are opposed in all of the Cr–Cr pairs at 2.54 Å and in none at 3.66 Å. The real crystal's pattern can be another.", "The anisotropy is for 0 K, and includes the dipolar energy. We haven't tested the orbital moments against measurements.", "The remaining notes are on the crystal's structure and ground state.", "r²SCAN puts the magnetic metals Cr, Fe and Co too low in energy beside many of their compounds, so one that has been made can seem unstable, most of all where that element is among its competing phases.", "r²SCAN can give a metal moments that are too large, or that the real one lacks, and can choose the wrong order."], "caution": "Some of these results are doubtful; see the notes after them.", "values": {"anisotropy_constant_MJ_per_m3": 0.046, "anisotropy_energy_meV_per_magnetic_atom": 0.015, "easy_axis": "b", "hard_axis": "[1 0 0.64]", "direction_is_clear_of_the_k_point_error": false, "orbital_moments_μB": {"spins along b": {"Cr": -0.01}, "spins along [0.12 0 1]": {"Cr": -0.005}}}, "structure": {"cell": {"a": 10.486, "b": 3.656, "c": 6.685, "beta": 123.76}, "sites": [["Zr", "4i", 0.4395, 0, 0.7227], ["Cr", "4i", 0.206, 0, 0.0803], ["Ge", "4i", 0.1433, 0, 0.6558], ["C", "2a", 0, 0, 0]], "relaxed_in": "r²SCAN", "starting_structure": "a calculated one from the Alexandria database"}, "ground_state": {"method": "r²SCAN", "program": "dft", "energy_above_hull_meV_per_atom": 69, "magnetic_order": "antiferromagnetic"}, "notes_on_the_results": {"notes": ["Spin–orbit coupling is added to the collinear state by second variation. In r²SCAN the spin moments within atomic spheres are Cr ±1.73 μB.", "The easiest direction comes out as b. Spins along [0.12 0 1] cost 0.0153 meV per magnetic atom more, and along [1 0 0.64], the hardest, 0.2157. The barrier between the first two is K = 0.046 MJ/m³, to within about 0.042 from the k-points and how they are summed. K is too near its error, so which direction is easier isn't settled.", "In meV per magnetic atom, the energy along [0.12 0 1] less that along b is made of +0.0096 from spin–orbit coupling in second variation with smearing, +0.0037 from removing the smearing and +0.0019 from the dipolar fields between the atoms (without a sample's shape). Half the change in each element's spin–orbit energy is Zr −0.0429, Cr +0.0265, Ge +0.0257, C −0.0006. That splits what two elements cause together equally between them, and would add up to the first part if second order were exact.", "Orbital moments are means over a site's atoms, projected on orthogonalised (Löwdin) atomic orbitals, in second variation, and positive where parallel to the atom's spin.", "The elements' parts nearly cancel, so second variation may be far off a self-consistent result.", "The dipolar part is summed over the spin density of the run without spin–orbit coupling. It leaves out each atom's field on itself, taking an atom to be all the points that lie nearest to it. With touching spheres as the atoms, it would be +0.0022 meV per magnetic atom, in place of +0.0019.", "In its projected form, r²SCAN sees the spin density only along the direction that is being tested, so a tilt of the spins away from that direction has no exchange field.", "The finest k-mesh has 9,720 points. The directions' energies are summed on it by tetrahedra, which have no smearing but converge more slowly with the k-mesh. The density, the spin and orbital moments and the elements' shares have a Gaussian smearing of 0.1 eV. The PAW data and the cutoff, of 528 eV, are the defaults of the DFT code."]}, "run_times": {"this_property": ["r²SCAN single point (7 atoms, 360 k-points, spin-polarised): 35 s on 4 vCPUs (Intel Xeon).", "NumPy and SciPy, dipolar sum over the spin density: 4 s on 4 vCPUs (Intel Xeon).", "r²SCAN single point with force-theorem magnetic anisotropy, continued from the converged state, 2 runs (7 atoms, 360 k-points, spin-polarised): 8.1 min (2,880-point k-mesh for the non-self-consistent bands) and 21 min (9,720-point k-mesh for the non-self-consistent bands) on 4 vCPUs (Intel Xeon).", "Together these used 1.9 vCPU-hours."]}}